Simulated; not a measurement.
{"formula": "Ca2CuZn2As3", "space_group": "P6_3/mmc", "property": "dielectric response", "method": {"name": "r²SCAN perturbation theory, at 0 K", "program": "dft", "known_error": "In our tests against measurements, in r²SCAN, electronic permittivities over 5, in transition metals' compounds, were typically 16% too high (12 crystals), and static ones under 20 in those compounds were 13% off (10, mostly measured at room temperature)."}, "notes": ["In our tests on crystals that have gaps under 1.5 eV and no Pb or Bi, the electronic permittivity was up to 40% off.", "Our six compounds of Cu had electronic permittivities 15 to 38% too high.", "The indices and the reflectance, at normal incidence, hold well below the gap and above the vibrations, and the polarisability is by Clausius and Mossotti's relation. A single permittivity is a mean over directions, and the single index and the reflectance follow from the mean electronic permittivity. The principal indices are listed lowest first, and the birefringence is their spread.", "Tensors have x along a and y in the plane of a and b, and a Born tensor is that of the atom at its site's listed position, with a row for each direction of the field. An element's sites are numbered in the structure's order.", "The listed frequencies are harmonic, at Γ and transverse, with each degenerate set given once. Stability away from Γ wasn't calculated."], "caution": "Some of these results are doubtful; see the notes after them.", "values": {"static_permittivity": 19.1, "electronic_permittivity": 11.4, "ionic_permittivity": 7.66, "refractive_index": 3.38, "principal_refractive_indices": [3.213, 3.466, 3.466], "birefringence": 0.253, "reflectance_below_the_gap": 0.296, "electronic_polarisability_Å3_per_formula_unit": 30.3, "static_permittivity_tensor": [[18.2, 0, 0], [0, 18.2, 0], [0, 0, 21.0]], "electronic_permittivity_tensor": [[12.0, 0, 0], [0, 12.0, 0], [0, 0, 10.3]], "born_charges_e": [{"site": "Ca", "mean": 2.58, "tensor": [[2.26, 0, 0], [0, 2.26, 0], [0, 0, 3.21]]}, {"site": "Cu", "mean": 0.32, "tensor": [[0.54, 0, 0], [0, 0.54, 0], [0, 0, -0.13]]}, {"site": "Zn", "mean": 1.83, "tensor": [[2.02, 0, 0], [0, 2.02, 0], [0, 0, 1.44]]}, {"site": "As1", "mean": -2.84, "tensor": [[-2.85, 0, 0], [0, -2.85, 0], [0, 0, -2.81]]}, {"site": "As2", "mean": -3.14, "tensor": [[-3.13, 0, 0], [0, -3.13, 0], [0, 0, -3.18]]}], "infrared_active_frequencies_cm-1": [71, 93, 120, 156, 171, 194, 215, 228], "permittivity_that_each_adds": [0.02, 0.15, 0.49, 0.68, 2.75, 3.04, 0.15, 0.38], "other_optical_frequencies_cm-1": [33, 41, 57, 62, 69, 75, 116, 124, 125, 147, 148, 157, 167, 174, 194, 203, 203, 208, 228, 247, 248, 252], "highest_polar_longitudinal_frequency_cm-1": 245}, "structure": {"cell": {"a": 4.153, "c": 21.88}, "sites": [["Ca", "4e", 0, 0, 0.1595], ["Cu", "2c", "1/3", "2/3", 0.25], ["Zn", "4f", "1/3", "2/3", 0.542], ["As", "2d", "1/3", "2/3", 0.75], ["As", "4f", "1/3", "2/3", 0.0766]], "relaxed_in": "r²SCAN", "starting_structure": "a calculated one, made by putting other elements into a structure from the Materials Project or the Crystallography Open Database and relaxing it with the learned potential PET-OMat"}, "ground_state": {"method": "r²SCAN", "program": "dft", "energy_above_hull_meV_per_atom": 0, "magnetic_order": "none"}, "notes_on_the_results": {"notes": ["The k-mesh may be coarse for the vibrations. It wasn't refined further, since a small error in their forces would change the static permittivity by under 4%.", "The least direct gap is only 0.37 eV in r²SCAN, whose gaps are usually too narrow, so the electronic permittivity and the figures that grow with it may be too large. In our tests r²SCAN's ε∞ was 7% above measurement in GaAs, but 29% in Cu₂O, whose band edge has d states.", "Of the 7.66 that the ions add to the mean permittivity, 3.04 comes from the vibration at 194 cm⁻¹ (kinetic energy 53% As, 36% Zn and 11% Ca), 2.75 from that at 171 cm⁻¹ (44% As, 37% Ca and 15% Zn) and 0.68 from that at 156 cm⁻¹ (70% Ca and 14% Zn). The lowest vibration that adds 0.1 or more is at 93 cm⁻¹ (70% Cu, 17% As and 13% Zn), and adds 0.15. The polar vibrations' mean frequency, weighted by what each adds and taken over inverse squares, is 170 cm⁻¹.", "The lowest optical vibration's kinetic energy is 45% As, 19% Cu, 18% Ca and 17% Zn, and the highest one's 81% Ca and 16% As.", "The structure's symmetry forbids piezoelectricity.", "The remaining notes are on the crystal's structure and ground state.", "In r²SCAN, a gap as narrow as this crystal's is often half the real one, or less."]}, "run_times": {"this_property": ["r²SCAN DFPT Γ-point phonons, permittivity and Born charges with their ground state (16 atoms, 162 k-points, 392-point k-mesh for the density and further k-points of its own for the field's response): 4.0 min on 16 vCPUs (Intel Xeon)."]}}